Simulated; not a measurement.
{"formula": "Sr2NdTaO6", "space_group": "P2_1/c", "property": "lattice thermal conductivity", "of": {"temperature_K": 600}, "method": {"name": "the phonons' Boltzmann equation with three-phonon, four-phonon and isotope scattering, and wave-like tunnelling between branches, on forces from r²SCAN", "program": "Our DFT code, phono3py 4.13 and FourPhonon 1.3, with our own scripts for the force constants", "known_error": "In our tests near 300 K, some in PBEsol, crystals that were too anharmonic for this method or had imaginary modes came out at 0.3 to 4 times the measured value."}, "notes": ["Wavevectors q are in the reciprocal axes of the conventional cell.", "Our tests of these vibrations against measurement had no crystal with a partly filled 4f shell in the core.", "The values leave out spin–orbit coupling.", "The remaining notes are on the crystal's structure and ground state.", "Nd is calculated as trivalent, with its 4f electrons held in the core, so their moment and levels are left out. Its PAW file is pslibrary's, regenerated with an added f projector that was set by agreement with VASP.", "The gap in r²SCAN is usually too narrow, but the 4f levels that are left out, above all Pr's and Tb's, can really lie inside a wide gap, and make the real one narrower still.", "The ground state's values with spin–orbit coupling are our DFT code's without it, plus the changes that VASP finds in r²SCAN, since our DFT code can't add it with our PAW files that hold 4f electrons in the core."], "caution": "Some of these results are doubtful; see the notes after them.", "values": {"conductivity_W_per_m_K": null}, "structure": {"cell": {"a": 5.871, "b": 6.015, "c": 10.203, "beta": 124.82}, "sites": [["Sr", "4e", 0.2604, 0.0443, 0.7487], ["Nd", "2a", 0, 0, 0], ["Ta", "2d", 0.5, 0, 0.5], ["O", "4e", 0.1772, 0.0352, 0.2722], ["O", "4e", 0.2735, 0.6863, 0.0469], ["O", "4e", 0.3732, 0.2729, 0.555]], "relaxed_in": "r²SCAN", "starting_structure": "a measured one from the Crystallography Open Database"}, "ground_state": {"method": "r²SCAN", "program": "our DFT code", "energy_above_hull_meV_per_atom": 0, "magnetic_order_without_4f_moments": "none"}, "notes_on_the_results": {"notes": ["The conductivity isn't settled, since at 600 K the calculated widths of its phonons are on average 9.3% of their frequencies, and we trust this perturbation theory only up to 8%. The fitted force constants give no imaginary phonon.", "The solution itself came to 1.46 W/(m K), as a mean over directions. That and the figures below may be far off, and count as no values. In our tests, crystals that were too anharmonic mostly came out at 0.4 to 0.9 times their measured conductivities, but CuI at 4 times. The force constants were fitted to the forces in 70 randomly displaced supercells, with Born charges found by perturbation theory in our DFT code with r²SCAN.", "By direction, the solution came to 1.47 W/(m K) along a, 1.43 along b and 1.41 along c, and its principal values are 1.41, 1.43 and 1.55. The lowest lies 12° from c.", "The heat capacity is 2.65 MJ/(m³ K). In displacements as large as classical thermal motion's, the cubic forces are 22% of the harmonic ones. The strongest bonds set that figure, which says little of a loosely held atom. Over all the modes, most of which carry little heat, the phonons' widths are on average 9.3% of their frequencies. Four-phonon collisions make 24% of the scattering of those that carry the heat.", "Half of the heat is carried by phonons below 60 cm⁻¹, and nine tenths below 318, in a spectrum that reaches 778 and whose widest gap runs from 692 to 762. Half is carried by free paths of over 6.3 nm, in modes that hold 0.55% of the heat capacity. Half is carried by phonons that are faster than 2.6 km/s, and half by those that live longer than 2.0 ps. These medians follow whichever modes still carry the heat, so more scattering can raise them.", "By frequency, in steps of 50 cm⁻¹ from zero, the shares of the heat are 45, 26, 11, 4, 2, 1, 2, 2, 1 and 1%, with 4% above 500. By branch, counted from the lowest at each wavevector, the first 6 carry 18, 20, 24, 3, 1 and 1%, and the other 54 together 33%.", "These are the 8 modes with the largest shares of the heat on this mesh of 315 wavevectors, each with its number of equivalent wavevectors, its frequency, speed and lifetime, and their joint share: branch 3 at q = (0, 0, 1/5), ×2, 47 cm⁻¹, 5.8 km/s, 5.3 ps, 3.6%; branch 3 at q = (0, 1/7, 0), ×2, 46 cm⁻¹, 5.5 km/s, 4.9 ps, 3.4%; branch 3 at q = (1/9, 0, 0), ×2, 42 cm⁻¹, 5.2 km/s, 5.7 ps, 3.1%; branch 3 at q = (0, 1/7, 1/5), ×4, 64 cm⁻¹, 5.3 km/s, 3.0 ps, 3.1%; branch 3 at q = (1/9, 0, −1/5), ×2, 42 cm⁻¹, 5.5 km/s, 5.3 ps, 3.1%; branch 3 at q = (1/9, 1/7, −1/5), ×4, 61 cm⁻¹, 5.2 km/s, 2.7 ps, 2.7%; branch 1 at q = (0, 1/7, 0), ×2, 24 cm⁻¹, 2.9 km/s, 13 ps, 2.5%; branch 2 at q = (0, 1/7, 0), ×2, 28 cm⁻¹, 3.3 km/s, 8.9 ps, 2.3%. The modes nearest Γ also stand for the longer waves that the mesh misses, so their shares, and those of the lowest frequencies, depend on the mesh. The four-phonon rates are sampled at random, so the lifetime and share of a mode that is scattered mostly that way can be far off.", "It would be 19% higher without four-phonon scattering, the same with one isotope of each element, and the same by relaxation times, which treat every collision as resisting the flow. Tunnelling between modes gives 47% of it, or 0.69 W/(m K), which is left out of the shares of the heat above. Our own correction for the longest sound waves, which phono3py's mesh samples poorly, gives 9% of the conductivity. In grains of 100 nm, whose walls scatter every phonon, it is 1.37 W/(m K), or 94% as much. That includes 0.69 W/(m K) of tunnelling, which was calculated again with the walls' scattering added to the modes' widths. Of the heat in those grains, tunnelling aside, half is carried below 64 cm⁻¹ and nine tenths below 342, and the lowest three branches carry 58%. With tunnelling, the conductivity within such a grain is 1.38 W/(m K) along a, 1.34 along b and 1.32 along c. Tunnelling isn't calculated again for the mean values without four-phonon scattering and with one isotope of each element, but is held at 0.69 W/(m K).", "By the fitted force constants, the lowest optical mode at Γ is 77 cm⁻¹, with 34% of its kinetic energy on Ta, 25% on Nd, 23% on Sr and 18% on O; and the lowest mode of the waves that double the cell, at q = (0, 0, 1/2), is 51 cm⁻¹, moving the atoms mostly along a, with 32% of its kinetic energy on Nd, 31% on Sr, 21% on Ta and 16% on O. A mode can be low because its atoms are heavy, so these shares needn't show which atom is held most loosely.", "At 600 K its phonons are strongly damped. Heat then also shifts their frequencies, which is left out, and can change the value by a third or more. The 4f levels of Nd, which scatter phonons and hold heat in a real crystal, are left out.", "A separate calculation of its harmonic spectrum, by frozen waves, found no imaginary mode at its own wavevectors."]}, "run_times": {"this_property": ["Drawing of randomly displaced supercells: 2 s on 4 vCPUs (AMD EPYC).", "Our DFT code, r²SCAN single point, 58 runs: from 9 s (100 atoms, 2 k-points) to 27 s (100 atoms, 6 k-points) on 16 vCPUs (AMD EPYC), summing to 14 min.", "Our DFT code, r²SCAN single point, 16 runs: from 16 s to 25 s (both of those: 60 atoms, 4 k-points) on 4 vCPUs (AMD EPYC), summing to 5.4 min.", "Our DFT code, r²SCAN DFPT permittivity and Born charges with their ground state (20 atoms, 36 k-points, 144-point k-mesh for the field's response in a reduced basis): 2.5 min on 16 vCPUs (AMD EPYC).", "phono3py and FourPhonon, phonon Boltzmann transport with three-phonon scattering and randomly sampled four-phonon processes, after a fit of force constants to given forces (20 atoms, 315 three-phonon q-points): 4.9 min on 16 vCPUs (AMD EPYC).", "Together these used 6.2 vCPU-hours."]}}